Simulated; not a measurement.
{"formula": "Pd2RhTe6", "space_group": "C2/m", "property": "orbital make-up of the electronic states", "method": {"name": "r²SCAN+rVV10, with Löwdin's projections of the states", "program": "our DFT code", "known_error": "In our tests on 61 crystals, our DFT code and VASP agreed within 0.05 eV on a centre and 1 point on a share nine times in ten, but another choice of orbitals often changes a share by 10 to 60% of itself, and typically moves a centre by 0.1 eV, or by 0.3 for an early metal's d and 0.7 for a metal's p."}, "notes": ["Our DFT code projects the states on free atoms' orbitals, made orthogonal by Löwdin's method, and our own script averages over energy, so counts and shares are approximate.", "A shell's centre is the mean energy of the middle 80% of its filled states, over all its element's atoms, and its marks are the means around their 10% and 90% points. Its count includes its share of the bonds, so a formally empty shell has one too.", "Energies are from the Fermi level, and states are counted down to −12 eV, or −17 for Te 5s and Te 5p. A shell may have gaps between its marks, so its centre is a mean and needn't be a level. Weight in a distant band can pull a mark far out, and the centre too.", "Densities of states are of both spins, and are converged to about 5%, except beside narrow peaks and in dips. Those at the Fermi level are averaged over about 0.1 eV, so beside a steep edge they take in its tail.", "The rest of the states lies in shells that aren't named, such as most elements' outer s, or in no orbital, as between the atoms. Most metals' empty p shells aren't projected on, so their neighbours' counts and shares take in part of that weight.", "These states are calculated without spin–orbit coupling, which would split Te 5p."], "values": {"filled_shells": {"Pd 4d": {"electrons_per_atom": 9.1, "centre_eV": -3.97, "lower_mark_eV": -5.4, "upper_mark_eV": -2.3}, "Rh 4d": {"electrons_per_atom": 8.3, "centre_eV": -2.75, "lower_mark_eV": -4.9, "upper_mark_eV": -1.1}, "Te 5s": {"electrons_per_atom": 1.9, "centre_eV": -11.59, "lower_mark_eV": -12.7, "upper_mark_eV": -7.2}, "Te 5p": {"electrons_per_atom": 4.1, "centre_eV": -3.23, "lower_mark_eV": -5.5, "upper_mark_eV": -0.8}}, "states_at_the_fermi_level_per_eV_per_atom": 0.32, "mean_states_per_eV_per_atom_in_ranges_from_the_fermi_level": {"−1.5 to 0 eV": 0.64, "−0.3 to 0 eV": 0.37, "0 to 0.3 eV": 0.34, "0 to 1.5 eV": 0.58}, "shares_at_the_fermi_level_percent": {"Te 5p": 76, "Pd 4d": 10, "Rh 4d": 9, "Te 5s": 3, "the rest": 3}, "states_at_the_fermi_level_per_eV_per_atom_of_its_element": {"Pd 4d": 0.14, "Rh 4d": 0.25, "Te 5s": 0.013, "Te 5p": 0.36}}, "structure": {"cell": {"a": 11.583, "b": 4.062, "c": 11.966, "beta": 121.07}, "sites": [["Pd", "4i", 0.3324, 0, 0.6673], ["Rh", "2a", 0, 0, 0], ["Te", "4i", 0.1006, 0, 0.4361], ["Te", "4i", 0.2308, 0, 0.225], ["Te", "4i", 0.4373, 0, 0.1025]], "relaxed_in": "r²SCAN+rVV10", "starting_structure": "a calculated one from the Alexandria database"}, "ground_state": {"method": "r²SCAN+rVV10", "program": "our DFT code", "energy_above_hull_meV_per_atom": 68, "magnetic_order": "none"}, "notes_on_the_results": {"notes": ["Within 1.5 eV of the Fermi level the density of states, per eV and atom and averaged over about 0.1 eV, is highest (1.12) at −1.40 eV. Within 1.5 eV of the Fermi level it is lowest (0.31) at +0.05 eV.", "The remaining notes are on the crystal's structure and ground state.", "The crystal lies 68 meV per atom above another structure of this formula, one built by analogy with a form of Pd₂AuTe₆, in space group P-31m."]}, "run_times": {"this_property": ["Our DFT code, r²SCAN+rVV10 single point with density of states (9 atoms, 10×10×10 k-mesh, 17×17×17 k-mesh for the density of states): 4.3 min on 16 vCPUs (Intel Xeon)."]}}